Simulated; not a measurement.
{"formula": "MgCu2Zn10", "space_group": "Fmmm", "property": "relaxed structure and formation energy", "method": {"name": "r²SCAN", "program": "dft", "known_error": "On alloys and other crystals with few anions or none in our tests, it missed measured formation enthalpies by 0.05 eV per atom and volumes by 1.5% on average. Its competing phases and elements may have used any of our builds. Put on one zero, their energies agreed within 0.13 meV per atom in nine of ten, but about one magnetic run in fifty ended in another state."}, "notes": ["A learned potential took the relaxation's first steps, and DFT finished it. No distortion of lower symmetry was looked for, except any that an order of spins or orbitals brings, so the crystal may be unstable against one.", "The hull is built from a list of measured and predicted phases of these elements, in the same method. Most of those were relaxed by a learned potential and then loosely by DFT, which in a few left the potential's cell as it was.", "In our tests the cohesive energies of 22 transition metals missed by 0.4 eV per atom on average, and a compound carries its elements' errors in proportion.", "The states at the Fermi level are averaged over about 0.1 eV.", "A label such as Zn1 counts that element's sites, in the structure's order.", "The formation energy is relative to hcp Mg, fcc Cu and hcp Zn.", "Our list of phases has no other structure of this formula, so none was compared."], "values": {"formation_energy_eV_per_atom": -0.058, "energy_above_hull_meV_per_atom": 38, "cohesive_energy_eV_per_atom": 1.92, "band_gap_eV": 0.0, "states_at_fermi_level_per_eV_per_atom": 0.3, "unenhanced_sommerfeld_coefficient_mJ_per_K2_per_mol_of_atoms": 0.7, "density_g_per_cm3": 7.14, "volume_Å3_per_atom": 14.4, "magnetic_order": "none", "dimensions_of_bonding": 3, "is_polar": false, "nearest_neighbours_Å": {"Cu–Zn": 2.48, "Zn–Zn": 2.52, "Mg–Zn": 2.99}, "neighbours": {"Mg": "16 Zn (4 at 2.99, 8 at 3.14 and 4 at 3.33 Å) and 4 Cu at 3.27 Å", "Cu": "8 Zn (4 at 2.48 and 4 at 2.59 Å), 2 Cu at 2.52 Å and 2 Mg at 3.27 Å [icosahedron]", "Zn1": "10 Zn (2 at 2.52, 4 at 2.54 and 4 at 2.67 Å) and 2 Mg at 3.33 Å [icosahedron]", "Zn2": "2 Cu at 2.48 Å, 8 Zn at 2.54 to 2.86 Å and 2 Mg at 3.14 Å [distorted icosahedron]", "Zn3": "2 Cu at 2.59 Å, 11 Zn at 2.63 to 3.20 Å and 1 Mg at 2.99 Å"}, "lowest_mixture_of_other_formulas": [{"formula": "Mg2Zn11", "space_group": "Pm-3", "share_of_atoms": 0.5, "formation_energy_eV_per_atom": -0.084, "structure_is_from": "the Materials Project"}, {"formula": "Cu17Zn35", "space_group": "P1", "share_of_atoms": 0.452, "formation_energy_eV_per_atom": -0.115, "structure_is_from": "the Materials Project"}, {"formula": "CuZn7", "space_group": "P-6m2", "share_of_atoms": 0.048, "formation_energy_eV_per_atom": -0.048, "structure_is_from": "Alexandria"}], "energy_above_that_mixture_meV_per_atom": 38}, "structure": {"cell": {"a": 5.047, "b": 12.056, "c": 12.308}, "sites": [["Mg", "4a", 0, 0, 0], ["Cu", "8e", 0.25, 0.25, 0], ["Zn", "8d", 0.25, 0, 0.25], ["Zn", "16m", 0, 0.1104, 0.3926], ["Zn", "16m", 0, 0.1776, 0.1698]], "relaxed_in": "r²SCAN", "before_relaxation": {"source": "a calculated one from the Alexandria database", "space_group": "Fmmm", "cell": {"a": 5.224, "b": 12.081, "c": 12.506}, "sites": [["Mg", "4a", 0, 0, 0], ["Cu", "8e", 0.25, 0.25, 0], ["Zn", "8d", 0.25, 0, 0.25], ["Zn", "16m", 0, 0.1096, 0.3928], ["Zn", "16m", 0, 0.1774, 0.1693]]}}, "notes_on_the_results": {"notes": ["No lower state came from starting with parallel spins."]}, "run_times": {"relaxation_and_ground_state": ["The learned potential PET-MAD, first guess at the structure, which DFT may not use (13 atoms): 14 s on 4 vCPUs (AMD EPYC).", "r²SCAN single point, 4 runs (13 atoms): from 12 s (160 k-points, light settings) to 20 s (160 k-points, spin-polarised, light settings) on 4 vCPUs (AMD EPYC), summing to 62 s.", "r²SCAN single point (13 atoms, 500 k-points): 11 s on 16 vCPUs (AMD EPYC).", "r²SCAN relaxation, 2 runs (13 atoms): 11 s (180 k-points, 5 steps) and 25 s (500 k-points, 6 steps) on 16 vCPUs (AMD EPYC).", "r²SCAN single point with band energies (13 atoms, 256 k-points, bands at 224 k-points): 19 s on 16 vCPUs (AMD EPYC).", "Together these used 23 vCPU-minutes."]}}